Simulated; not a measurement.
{"subject": "Segregation of Au to the coincidence interface of Cu(111) with O-terminated α-quartz SiO2(0001)", "series": ["Guests at the coincidence interface of Cu(111) with O-terminated α-quartz SiO2(0001), in which the guest changes", "Au at the interfaces of Cu (fcc), in which the other material or the faces that meet changes"], "method": "Plane-wave PAW r²SCAN in our DFT code, at a cutoff of 540 eV, with no spin–orbit coupling, zero-point energy or entropy. The periodic cell has 138 sites and one guest for every 0.66 nm² of the interface, 8.8 Å from its images. Its size is fixed, and its second interface, whose atoms are held, is 14.3 Å away across the Cu. The learned potential PET-MAD proposed forms at the interface from 24 starts. r²SCAN relaxed 8 of those forms, mostly the likeliest to be lowest. The perfect crystal, in a cell of 108 sites, was searched likewise. The starts had the guest both on sites and in holes, and an atom that it replaces goes to the perfect crystal. A guest beside a vacancy wasn't tried, and a large one may lie lower there. Nor was it tried on the sites of the SiO2 or inside that, where it may lie lower. Relaxations ran to 0.015 eV/Å, looser than the program's default, on 6 k-points with a Gaussian smearing of 0.25 eV. Each energy is a single point on 36 k-points, at a smearing of 0.15 eV, with a search for lower electronic states, extrapolated to no smearing. In those the program solves a few k-points and interpolates to the rest, which isn't its default, and the search's trials take a coarser mesh. The other cells' meshes are about as dense. The other methods are such single points on r²SCAN's lowest structures, scaled to their own volume of Cu: PBEsol (510 eV, lengths × 0.9964) and RPBE (510 eV, lengths × 1.0269). Neighbours are an element's atoms up to 1.25 times as far as its nearest. A segregation energy is a form's energy less that of the guest's lowest form in the perfect crystal, so a negative one means that the interface binds it. Whether the guest would dissolve or precipitate isn't tested.", "known_errors": "In our tests on 6 cases at interfaces, twice the area moved the lowest segregation energy by 0.04 eV on average (8% of the mean size, and at most 0.11 eV), and the change in the work of separation by 0.07 eV on average (8% of the mean size, and at most 0.18 eV). Harder searches on other potentials found a form over 0.05 eV lower, in the bulk or at the interface, in none of 20 random cases, and on the faces in 4 of 20. None of those tests had a compound wire or SiO2. ", "lab_check": "Too few measurements could be compared to pass or fail our segregation energies at interfaces. Against the only one, a loosely measured enthalpy at Al's interface with Al₂O₃, r²SCAN bound the guest too weakly, by 57% of the measured size.", "clean_interface": {"method": "r²SCAN", "surface_cells_of_wire_and_partner": [4, 1], "angle_between_their_shortest_lattice_vectors_deg": 0.0, "wire_strain_percent": 0, "partner_principal_strains_percent": [2.8, 2.8], "wire_thickness_A": 14.3, "partner_thickness_A": 10.9, "wire_atoms_in_a_full_layer": 12, "wire_atoms_added_at_the_interface": 3, "wires_outer_layers": [{"atoms": 3, "spacing_from_the_partners_first_layer_A": 0.12}, {"atoms": 12, "spacing_from_the_partners_first_layer_A": 2.1}], "pairs_across_the_interface": {"Cu-O": {"shortest_A": 1.81, "within_2.38_A": {"pairs_per_nm2": 18.1, "mean_A": 1.93}}, "Cu-Si": {"shortest_A": 2.73, "within_2.92_A": {"pairs_per_nm2": 9.0, "mean_A": 2.76}}}, "work_of_separation_J_m2": 4.25, "parted_face": "The faces keep the interface's own arrangement or number of atoms, so they aren't both perfect.", "work_of_adhesion_against_a_perfect_face_J_m2": 3.77, "work_of_parting_one_layer_within_the_wire_J_m2": 3.17, "bonds_that_the_partners_bare_face_formed_A": {"O-O": [1.61, 1.61, 1.61]}, "found_by": "learned potentials' searches over translations and the number of the wire's atoms, with the lowest forms relaxed in r²SCAN. The orientation and termination were chosen, and the interface was kept sharp."}, "in_the_perfect_crystal": [{"form": "in place of Cu", "r²SCAN": {"site_without_the_guest": {"neighbours": "12 Cu at a mean 2.53 Å", "Voronoi_volume_A3": 11.4}, "guest_to_neighbours_A": {"Cu": [2.6, 2.6, 2.6, 2.6, 2.6, 2.6, 2.6, 2.6, 2.6, 2.6, 2.6, 2.6]}, "guest_Voronoi_volume_A3": 12.4, "largest_move_of_the_host_A": 0.07, "guest_Bader_charge_e": -0.59}}], "at_the_interface": [{"form": "in place of Cu, 1.4 Å from the plane", "such_places_per_nm2": 4.52, "r²SCAN": {"site_without_the_guest": {"neighbours": "10 Cu at a mean 2.50 Å and 4 O at a mean 3.39 Å", "Voronoi_volume_A3": 12.9}, "guest_to_neighbours_A": {"Cu": [2.53, 2.55, 2.56, 2.58, 2.58, 2.6, 2.6, 2.61, 2.62, 2.64], "O": [3.12, 3.2, 3.53, 3.57]}, "guest_Voronoi_volume_A3": 14.3, "largest_move_of_the_host_A": 0.16, "guest_Bader_charge_e": -0.5, "segregation_energy_eV": -0.22}}, {"form": "in place of Cu, 1.4 Å from the plane", "such_places_per_nm2": 4.52, "r²SCAN": {"site_without_the_guest": {"neighbours": "10 Cu at a mean 2.50 Å and 4 O at a mean 3.39 Å", "Voronoi_volume_A3": 12.8}, "guest_to_neighbours_A": {"Cu": [2.53, 2.55, 2.55, 2.57, 2.58, 2.59, 2.6, 2.6, 2.62, 2.64], "O": [3.15, 3.16, 3.54, 3.56]}, "guest_Voronoi_volume_A3": 14.2, "largest_move_of_the_host_A": 0.17, "guest_Bader_charge_e": -0.5, "segregation_energy_eV": -0.21}}, {"form": "in place of Cu, 1.1 Å from the plane", "such_places_per_nm2": 4.52, "r²SCAN": {"site_without_the_guest": {"neighbours": "1 O at a mean 2.05 Å and 10 Cu at a mean 2.59 Å", "Voronoi_volume_A3": 11.9}, "guest_to_neighbours_A": {"O": [2.45], "Cu": [2.57, 2.58, 2.58, 2.59, 2.59, 2.59, 2.61, 2.63, 2.67, 2.93]}, "guest_Voronoi_volume_A3": 13.5, "largest_move_of_the_host_A": 0.4, "guest_Bader_charge_e": -0.31, "segregation_energy_eV": -0.01}}, {"form": "in place of Cu, 3.3 Å from the plane", "such_places_per_nm2": 4.52, "r²SCAN": {"site_without_the_guest": {"neighbours": "12 Cu at a mean 2.53 Å", "Voronoi_volume_A3": 11.5}, "guest_to_neighbours_A": {"Cu": [2.54, 2.56, 2.56, 2.58, 2.6, 2.61, 2.62, 2.62, 2.62, 2.63, 2.63, 2.64]}, "guest_Voronoi_volume_A3": 12.4, "largest_move_of_the_host_A": 0.12, "guest_Bader_charge_e": -0.56, "segregation_energy_eV": 0.03}}, {"form": "in place of Cu, 3.3 Å from the plane", "such_places_per_nm2": 4.52, "r²SCAN": {"site_without_the_guest": {"neighbours": "12 Cu at a mean 2.53 Å", "Voronoi_volume_A3": 11.5}, "guest_to_neighbours_A": {"Cu": [2.53, 2.56, 2.56, 2.58, 2.6, 2.62, 2.62, 2.63, 2.63, 2.64, 2.64, 2.64]}, "guest_Voronoi_volume_A3": 12.5, "largest_move_of_the_host_A": 0.13, "guest_Bader_charge_e": -0.55, "segregation_energy_eV": 0.04}}, {"form": "in place of Cu, 1.1 Å from the plane", "such_places_per_nm2": 4.52, "r²SCAN": {"site_without_the_guest": {"neighbours": "1 O at a mean 2.03 Å and 10 Cu at a mean 2.58 Å", "Voronoi_volume_A3": 11.7}, "guest_to_neighbours_A": {"O": [2.4], "Cu": [2.57, 2.57, 2.57, 2.59, 2.59, 2.6, 2.62, 2.63, 2.65, 2.96]}, "guest_Voronoi_volume_A3": 13.4, "largest_move_of_the_host_A": 0.38, "guest_Bader_charge_e": -0.3, "segregation_energy_eV": 0.07}}, {"form": "in place of Cu, 3.3 Å from the plane (the tightest site)", "such_places_per_nm2": 4.52, "r²SCAN": {"site_without_the_guest": {"neighbours": "12 Cu at a mean 2.52 Å", "Voronoi_volume_A3": 11.2}, "guest_to_neighbours_A": {"Cu": [2.52, 2.52, 2.55, 2.56, 2.58, 2.58, 2.59, 2.59, 2.59, 2.63, 2.63, 2.67]}, "guest_Voronoi_volume_A3": 12.2, "largest_move_of_the_host_A": 0.11, "guest_Bader_charge_e": -0.57, "segregation_energy_eV": 0.14}}, {"form": "in place of Cu, 0.7 Å from the plane, towards the SiO2 (the roomiest site)", "such_places_per_nm2": 4.52, "r²SCAN": {"site_without_the_guest": {"neighbours": "2 O at a mean 1.81 Å and 4 Cu at a mean 2.66 Å", "Voronoi_volume_A3": 13.3}, "guest_to_neighbours_A": {"O": [2.0, 2.0], "Cu": [2.53, 2.56, 2.94, 2.96]}, "guest_Voronoi_volume_A3": 15.4, "largest_move_of_the_host_A": 0.21, "guest_Bader_charge_e": 0.47, "segregation_energy_eV": 1.18}}], "lowest_form": {"segregation_energy_eV": {"r²SCAN": -0.22, "PBEsol": -0.16, "RPBE": -0.15}, "agreement": "The methods agree on the sign. In r²SCAN, PBEsol and RPBE the interface binds the guest. They span 0.07 eV, or 32% of the largest.", "second_code": "On the same structures and the relaxations' k-points, VASP's r²SCAN differs from our DFT code's by -0.006 eV, or 2.7% of the value."}, "cohesion": {"method": "The cell is parted between its two materials by 13 Å of vacuum, with a dipole correction, and relaxed. The change in the work of separation is the guest's energy on the faces less that in its lowest form at the interface (Rice and Wang's measure), so a positive one strengthens it and a negative one embrittles it. This is ideal brittle parting, with no plasticity, and it matters only as far as the guest gathers there. r²SCAN relaxed 5 of the potential's forms on the faces. The two materials stay joined at the cell's second interface.", "lab_check": "This sort missed its lab check, of the sign of a guest's effect on adhesion. With the guest in the lowest form that counted on either face, r²SCAN (in some cases r²SCAN+rVV10) had the right sign in 12 of 13 cases where it lowers a measured adhesion, and in 6 of 11 where it raises one (3 of 11 before we found values on oxides' faces unsound, and stopped counting them). With the guest kept on the wire's face those were 9 of 13 and 9 of 11. Most of the measurements are loose, and a bare face can be far more reactive than a real one.", "doubts": ["The bare oxygen-rich face is far more reactive than a real one, and the lowest way of pairing its oxygens wasn't searched for.", "Some of these results are doubtful; see the notes after them."], "with_the_guest_on_the_face_of_the_wire": {"form": "in place of Cu, 0.2 Å beyond the outermost plane of the face of Cu, which is only of adatoms", "r²SCAN": {"site_without_the_guest": {"neighbours": "5 Cu at a mean 2.42 Å"}, "guest_to_neighbours_A": {"Cu": [2.55, 2.56, 2.58, 2.59, 2.65]}, "largest_move_of_the_host_A": 0.02, "guest_Bader_charge_e": -0.4, "change_in_work_function_eV": 0.15, "segregation_energy_eV": -0.65}, "change_in_work_of_separation_eV_per_guest": {"r²SCAN": -0.43, "PBEsol": -0.37, "RPBE": -0.43}, "at_this_coverage": {"r²SCAN": {"J_m2": -0.1, "percent_of_the_clean_work": -2.4}}, "agreement": "The methods agree on the sign. In r²SCAN, PBEsol and RPBE it lowers the work of this parting, which may not be the easiest. They span 0.06 eV, or 14% of the largest."}, "with_the_guest_on_the_face_of_the_other_material": "No value is given. That parting may be the easier one.", "notes_on_the_results": {"doubts": ["The clean Cu parts more easily within itself, so this isn't where the joint would break, and its own atoms may also gain by staying on the other face."]}}, "structure": {"about": "The lowest form at the interface, relaxed in r²SCAN, in Å, from the guest outwards. The interface is normal to z.", "cell": [[7.585, 4.379, 0.0], [-7.585, 4.379, 0.0], [0.928, 1.624, 25.148]], "atoms": "Au 0.00 0.00 0.00; Cu 1.27 -2.19 -0.13; Cu 0.01 -1.43 -2.12; Cu -0.76 1.26 2.10; Cu 1.33 0.83 -2.05; Cu -1.33 -2.21 0.14; Cu 2.59 0.08 0.13; Cu -1.27 0.81 -2.11; Cu -2.60 0.07 0.18; Cu 1.28 2.28 0.14; Cu -1.32 2.28 -0.09; O 0.84 2.12 2.13; O -2.29 0.27 2.22; Cu -2.49 -1.37 -2.01; O -1.64 -2.28 2.14; Cu 2.57 -1.37 -2.02; O 2.81 0.28 2.17; Cu 0.04 3.01 -2.00; Si -1.88 -1.02 3.12; O -0.51 -0.63 3.90; Cu 1.87 -3.19 2.00; Cu -1.22 -3.57 -2.00; Cu 0.00 -4.32 0.14; Cu -3.75 0.81 -2.00; Cu 3.77 -2.14 0.11; Cu 1.30 -0.65 -4.11; Cu 1.28 -3.60 -2.11; Cu -3.82 -2.11 -0.11; Cu -1.24 -0.66 -4.14; Cu 0.03 1.54 -4.11; Cu 3.81 0.80 -2.09; Si 3.18 -0.99 3.09; O 3.42 -2.25 2.10; O 0.30 -4.10 2.17; Si 0.66 3.39 3.11; O 2.02 -1.37 4.15; Cu 4.38 1.20 1.99; Cu 0.02 -2.85 -4.14; Cu 5.05 0.03 -0.10; Cu -2.51 1.54 -4.13; Cu -5.07 0.03 -0.10; Cu 2.56 1.53 -4.13; Si 0.64 -1.11 4.95; O -0.50 3.04 4.18; O -3.03 -1.40 4.19; Cu -2.49 -2.84 -4.10; Cu -3.76 -0.65 -4.09; Cu 2.56 -2.84 -4.10; Cu 5.05 -1.40 -2.07; Cu -5.06 -1.40 -2.07; Cu 3.82 -0.65 -4.13; O 4.55 -0.64 3.90; O 0.83 0.05 6.04; O 0.19 -2.50 5.63; Cu 0.03 0.07 -6.17; Si -1.90 3.28 4.96; O -2.33 1.89 5.64; O 2.70 1.89 5.64; Cu -1.24 -2.11 -6.19; Cu 1.29 -2.11 -6.18; Cu -2.51 0.07 -6.19; Cu -1.24 2.27 -6.17; Cu 2.55 0.07 -6.19; Cu 1.29 2.26 -6.19; Si -4.42 -1.11 4.96; O -5.54 -0.64 3.89; Si 1.76 1.17 6.75; O -4.23 0.07 6.03; Si -0.76 -3.20 6.74; Cu -3.76 -2.11 -6.17; Cu 0.02 -4.31 -6.19; Cu -6.30 -0.66 -4.13; Cu 3.82 -2.11 -6.19; Cu 6.35 -0.65 -4.09; Si -3.29 1.18 6.74; O 0.81 2.28 7.41; O -1.70 -2.08 7.41; Cu -5.03 0.07 -6.17; Cu 5.09 0.08 -6.17; O -2.34 0.46 7.83; O 2.71 0.46 7.84; Cu -1.23 0.80 -8.22; Cu 0.03 -1.38 -8.24; Cu 1.28 0.80 -8.24; O 3.35 -2.09 7.40; O 5.86 0.08 6.05; Cu -2.50 -1.39 -8.26; Cu 2.56 -1.39 -8.26; Si -1.86 -0.92 8.53; Cu 0.03 2.99 -8.26; Cu 1.30 -3.58 -8.22; Cu -1.25 -3.58 -8.24; Cu -3.78 0.80 -8.24; Cu 3.83 0.81 -8.22; Si 3.19 -0.93 8.53; Si 0.66 3.45 8.53; O -0.43 -0.67 9.22; Cu -5.03 -1.38 -8.24; Cu 5.09 -1.38 -8.24; O 2.09 -1.41 9.60; O -0.44 2.98 9.60; O -2.97 -1.40 9.60; O 2.10 3.70 9.22; O 4.62 -0.67 9.22; Cu -1.22 -0.63 -10.31; Si 0.66 -1.16 10.32; Cu 1.28 -0.65 -10.32; Cu 0.01 1.51 -10.34; Cu 0.03 -2.86 -10.26; Cu -2.50 1.52 -10.25; Cu 2.56 1.52 -10.25; Si -1.87 3.22 10.32; Cu -3.77 -0.65 -10.32; Cu 3.84 -0.63 -10.31; Cu -2.52 -2.87 -10.34; Cu 2.54 -2.87 -10.34; O 7.77 0.45 7.82; Si 3.18 3.22 10.32; O 0.18 -2.48 11.12; O 0.84 0.01 11.46; O -2.35 1.90 11.12; O 2.70 1.90 11.12; Cu -6.27 -0.63 -10.31; Cu 6.34 -0.65 -10.32; O -4.21 0.01 11.46; Cu -1.30 -2.12 -12.23; Cu 1.23 2.26 -12.23; Cu -2.44 0.04 -12.30; Cu 1.31 -2.16 -12.32; Cu -1.22 2.22 -12.32; Cu 2.62 0.04 -12.30; Cu 1.03 1.75 12.48; O 5.90 0.01 11.46; Cu 3.76 -2.12 -12.23; Cu 0.09 -4.34 -12.30; Cu -3.75 -2.16 -12.32; Cu -4.03 1.75 12.48; Cu 6.08 1.75 12.48"}, "run_times": ["relaxations with the learned potential PET-MAD, which propose the guest's sites, 3 runs (108 to 138 atoms): 193 to 398 s each on 16 vCPUs (AMD EPYC).", "r²SCAN relaxation in our DFT code, 14 runs (108 to 138 atoms): 102 to 1,166 s each on 8 vCPUs (AMD EPYC, Intel Xeon).", "r²SCAN single point, with a search for lower electronic states, in our DFT code, 2 runs (108 to 138 atoms): 44 s each on one H200.", "r²SCAN single point, with a search for lower electronic states, in our DFT code, 10 runs (108 to 138 atoms): 669 to 2,233 s each on 16 vCPUs (AMD EPYC, Intel Xeon, Intel Xeon 6975P-C).", "PBEsol stresses of the perfect crystal, for its lattice, in our DFT code (1 atoms): 4 s on 16 vCPUs (AMD EPYC).", "PBEsol single point, with a search for lower electronic states, in our DFT code (108 atoms): 369 s on 16 vCPUs (Intel Xeon 6975P-C).", "PBEsol single point, with a search for lower electronic states, in our DFT code (108 atoms): 24 s on one H200.", "RPBE stresses of the perfect crystal, for its lattice, in our DFT code (1 atoms): 5 s on 16 vCPUs (AMD EPYC).", "RPBE single point, with a search for lower electronic states, in our DFT code (108 atoms): 453 s on 16 vCPUs (AMD EPYC 9755).", "RPBE single point, with a search for lower electronic states, in our DFT code, 3 runs (108 to 138 atoms): 30 to 48 s each on one H200.", "PBEsol single point, with a search for lower electronic states, in our DFT code, 5 runs (138 atoms): 28 to 45 s each on one H100.", "RPBE single point, with a search for lower electronic states, in our DFT code, 3 runs (138 atoms): 35 to 46 s each on one H100.", "r²SCAN relaxation in our DFT code, 4 runs (138 atoms): 218 to 690 s each on 16 vCPUs (AMD EPYC, AMD EPYC 9755, Intel Xeon 6975P-C).", "r²SCAN relaxation in our DFT code, 5 runs (138 to 139 atoms): 12 to 38 s each on one H100.", "r²SCAN single point, with a search for lower electronic states, in our DFT code, 3 runs (138 atoms): 70 to 74 s each on one H100."]}